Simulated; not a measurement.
{"formula": "Y2InSbO7", "space_group": "Imma", "property": "lattice thermal conductivity", "of": {"temperature_K": 300}, "method": {"name": "the phonons' Boltzmann equation with three-phonon, four-phonon and isotope scattering, and wave-like tunnelling between branches, on forces from r²SCAN", "program": "The DFT code, phono3py 4.13 and FourPhonon 1.3, with our own scripts for the force constants", "known_error": "In our test of r²SCAN near 300 K on 7 crystals with such strongly damped phonons, it was typically a factor of 1.4 from the measured value, and mostly too low."}, "notes": ["The crystal is taken as perfectly ordered, and any mixing of its elements on one kind of site, as in a solid solution, would usually lower the conductivity, and greatly if their masses differ widely.", "The conductivity is a mean over directions, for the perfect lattice as it is at 0 K, whether or not that survives to this temperature.", "The force constants were fitted to the forces in 64 randomly displaced supercells, with Born charges found by perturbation theory with r²SCAN.", "The strongest bonds set the cubic forces' share, which says little of a loosely held atom.", "The carriers' medians are weighted by the heat that each mode carries, and that of the free path needn't be the product of the other two. These medians follow whichever modes still carry the heat, so more scattering can raise them.", "Branches are counted from the lowest at each wavevector.", "The phonons' mesh has 250 wavevectors, and a listed mode's share of the heat is that of all its equivalent wavevectors together. The modes nearest Γ also stand for the longer waves that the mesh misses, so their shares, and those of the lowest frequencies, depend on the mesh. The four-phonon rates are sampled at random, so the lifetime and share of a mode that is scattered mostly that way can be far off.", "Tunnelling between branches is in the conductivity, and is left out of the shares of the heat and of the medians.", "An element's sites are numbered in the order in which the structure lists them.", "Wavevectors q are in the reciprocal axes of the conventional cell.", "The values leave out spin–orbit coupling.", "The remaining notes are on the crystal's structure and ground state.", "The gap in r²SCAN is typically 20 to 30% too narrow, by our tests."], "caution": "Some of these results are doubtful; see the notes after them.", "structure": {"cell": {"a": 7.28, "b": 7.468, "c": 10.408}, "sites": [["Y", "4a", 0, 0, 0], ["Y", "4c", 0.25, 0.25, 0.25], ["In", "4d", 0.25, 0.25, 0.75], ["Sb", "4b", 0, 0, 0.5], ["O", "4e", 0, 0.25, 0.1298], ["O", "4e", 0, 0.25, 0.4342], ["O", "4e", 0, 0.25, 0.8564], ["O", "16j", 0.2011, 0.0229, 0.6252]], "relaxed_in": "r²SCAN", "starting_structure": "a guess, made by putting other elements into another crystal's structure, and relaxing or resizing it with learned potentials"}, "values": {"conductivity_W_per_m_K": 2.7, "conductivity_by_axis_W_per_m_K": {"a": 2.7, "b": 3.0, "c": 2.3}, "isotopically_pure_conductivity_W_per_m_K": 2.7, "conductivity_in_100_nm_grains_W_per_m_K": 2.0, "conductivity_by_axis_within_one_100_nm_grain_W_per_m_K": {"a": 1.9, "b": 2.4, "c": 1.9}, "frequency_below_which_heat_is_carried_in_100_nm_grains_cm-1": {"50%": 78, "90%": 364}, "percent_of_heat_by_the_lowest_three_branches_in_100_nm_grains": 47, "lattice_thermal_diffusivity_mm2_per_s": 1.1, "isochoric_heat_capacity_MJ_per_m3_K": 2.51, "heat_carriers": {"median_free_path_nm": 20, "median_speed_km_per_s": 3.6, "median_lifetime_ps": 4.2, "percent_of_heat_capacity_that_carries_half_the_heat": 0.33}, "frequency_below_which_heat_is_carried_cm-1": {"50%": 64, "90%": 263}, "percent_of_heat_by_frequency_cm-1": {"0 to 50": 42, "50 to 100": 32, "100 to 150": 9, "150 to 200": 4, "200 to 250": 2, "250 to 300": 2, "300 to 350": 1, "350 to 400": 1, "400 to 450": 1, "450 to 500": 1, "over 500": 5}, "percent_of_heat_by_branch": {"1": 10, "2": 41, "3": 7, "4": 14, "5": 3, "6": 0, "7 to 66": 25}, "modes_that_carry_the_most_heat": [{"branch": 2, "at": "q = (1/5, 0, 0)", "equivalent_wavevectors": 2, "frequency_cm-1": 37, "speed_km_per_s": 3.9, "lifetime_ps": 61, "percent_of_heat": 10.8}, {"branch": 2, "at": "q = (0, 1/5, 1/5)", "equivalent_wavevectors": 4, "frequency_cm-1": 43, "speed_km_per_s": 3.6, "lifetime_ps": 33, "percent_of_heat": 7.8}, {"branch": 2, "at": "q = (1/5, 0, 1/5)", "equivalent_wavevectors": 4, "frequency_cm-1": 44, "speed_km_per_s": 3.7, "lifetime_ps": 24, "percent_of_heat": 6.0}, {"branch": 4, "at": "q = (0, 1/5, 0)", "equivalent_wavevectors": 2, "frequency_cm-1": 65, "speed_km_per_s": 7.0, "lifetime_ps": 8.5, "percent_of_heat": 4.7}, {"branch": 4, "at": "q = (0, 1/5, 1/5)", "equivalent_wavevectors": 4, "frequency_cm-1": 78, "speed_km_per_s": 6.8, "lifetime_ps": 4.2, "percent_of_heat": 3.5}, {"branch": 2, "at": "q = (0, 0, 1/5)", "equivalent_wavevectors": 2, "frequency_cm-1": 25, "speed_km_per_s": 3.9, "lifetime_ps": 30, "percent_of_heat": 3.2}, {"branch": 4, "at": "q = (1/5, 1/5, 0)", "equivalent_wavevectors": 4, "frequency_cm-1": 90, "speed_km_per_s": 6.5, "lifetime_ps": 3.1, "percent_of_heat": 2.5}, {"branch": 2, "at": "q = (0, 1/5, 0)", "equivalent_wavevectors": 2, "frequency_cm-1": 35, "speed_km_per_s": 3.6, "lifetime_ps": 16, "percent_of_heat": 2.5}], "heat_capacity_weighted_anharmonic_linewidth_percent_of_frequency": 5.9, "cubic_forces_at_classical_thermal_displacements_percent_of_harmonic": 14, "four_phonon_percent_of_heat_carrying_phonons_scattering": 16, "tunnelling_percent_of_conductivity": 22}, "ground_state": {"method": "r²SCAN", "program": "dft", "energy_above_hull_meV_per_atom": 0, "magnetic_order": "none"}, "notes_on_the_results": {"notes": ["The conductivity would be 26% higher without four-phonon scattering, and unchanged in the relaxation-time approximation.", "Our own correction for the longest sound waves, which phono3py's mesh samples poorly, gives 17% of the conductivity.", "The grains' walls are taken to scatter every phonon. The conductivity in grains includes 0.59 W/(m K) of tunnelling, which was calculated again with the walls' scattering added to the modes' widths. The values by axis within one grain include tunnelling.", "Tunnelling isn't calculated again for the mean values without four-phonon scattering and with one isotope of each element, but is held at 0.59 W/(m K).", "By the fitted force constants, the lowest optical mode at Γ is 48 cm⁻¹, with 94% of its kinetic energy on Y (84% on Y2); and the lowest mode of the waves that double the cell, at the zone-boundary point q = (0, 0, 1), is 22 cm⁻¹, with 70% of its kinetic energy on Y (70% on Y2) and 21% on O (13% on O2). Under 40 cm⁻¹ the fit can be off by tens of cm⁻¹, and can hide a weak instability. A mode can be low because its atoms are heavy, so these shares needn't show which atom is held most loosely.", "At 300 K its phonons are strongly damped. Heat then also shifts their frequencies, which is left out, and can change the value by a third or more.", "A separate calculation of its harmonic spectrum, by frozen waves, found no imaginary mode at its own wavevectors."]}, "run_times": {"this_property": ["Drawing of randomly displaced supercells: 2 s on 4 vCPUs (AMD EPYC).", "r²SCAN single point, 42 runs: from 8 s (88 atoms, 4 k-points) to 29 s (110 atoms, 2×2×2 k-mesh) on 16 vCPUs (AMD EPYC), summing to 9.6 min.", "r²SCAN single point, 26 runs: from 17 s (66 atoms, 4 k-points) to 32 s (88 atoms, 2 k-points) on 4 vCPUs, summing to 11 min.", "r²SCAN DFPT permittivity and Born charges with their ground state (22 atoms, 45 k-points, further k-points of its own for the field's response): 20 s on 16 vCPUs (AMD EPYC).", "phono3py and FourPhonon, phonon Boltzmann transport with three-phonon scattering and randomly sampled four-phonon processes, after a fit of force constants to given forces (22 atoms, 250 three-phonon q-points): 6.0 min on 16 vCPUs (AMD EPYC).", "Together these used 5.0 vCPU-hours."]}}